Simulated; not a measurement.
{"series": "Exchange of Me in SnMe(NMe2)3 with a co-reactant, in the gas", "what_changes": "the co-reactant", "about": "These values are gathered from the members' own records, and the series may have further members that aren't given here. A pair of members is compared in the methods that have both. The methods disagree on it if two put it in opposite orders, each by more than any stated margin, and it's otherwise too close to tell if one is within that margin. Signs are counted likewise. A percentage is null where the mean size is within the margin. Agreement between methods doesn't show that they're right.", "quantities": [{"quantity": "the reaction's enthalpy at 298 K, in kJ/mol", "methods_and_checks": ["Single points, in Gaussian bases, on PBE0-D3(BJ) structures, with shared vibrational and spin–orbit terms. CCSD(T) is in a triple-zeta basis, with MP2's correction to quadruple zeta. A member may never have been made. The check that follows covers only the members that are marked as within it. On 30 measured exchange enthalpies (nearly all the mean, per ligand, of replacing all of a centre's halides, methyls or hydrides with HF or water), ωB97M-V is off by a mean of 5 kJ/mol (11%), and passes the marks that were set beforehand."], "members": [{"member": "HF, which leaves F on the centre and gives H–Me", "ωB97M-V": -84.5, "PBE0-D3(BJ)": -79.2, "r²SCAN-D4": -95.1, "ωB97M(2)": -86.1, "CCSD(T)": -78.5}, {"member": "NH3, which leaves NH2 on the centre and gives H–Me", "ωB97M-V": -18.6, "PBE0-D3(BJ)": -16.1, "r²SCAN-D4": -22.3, "ωB97M(2)": -21.0, "CCSD(T)": -20.4}, {"member": "H2O, which leaves OH on the centre and gives H–Me", "ωB97M-V": -42.9, "PBE0-D3(BJ)": -38.8, "r²SCAN-D4": -50.9, "ωB97M(2)": -46.2, "CCSD(T)": -42.4}], "agreement": {"margin": 4.0, "all methods": {"on_each_member's_sign": {"agree": 3, "disagree": 0}, "on_each_pair's_order": {"agree": 3, "disagree": 0}}, "PBE0-D3(BJ) against ωB97M-V": {"on_each_member's_sign": {"agree": 3, "disagree": 0}, "on_each_pair's_order": {"agree": 3, "disagree": 0}, "mean_difference": 3.97, "mean_absolute_difference_as_percent_of_the_mean_size": 8.2, "mean_absolute_difference_in_changes_between_members_as_percent_of_their_mean_size": 4.2}, "r²SCAN-D4 against ωB97M-V": {"on_each_member's_sign": {"agree": 3, "disagree": 0}, "on_each_pair's_order": {"agree": 3, "disagree": 0}, "mean_difference": -7.43, "mean_absolute_difference_as_percent_of_the_mean_size": 15.3, "mean_absolute_difference_in_changes_between_members_as_percent_of_their_mean_size": 10.5}, "ωB97M(2) against ωB97M-V": {"on_each_member's_sign": {"agree": 3, "disagree": 0}, "on_each_pair's_order": {"agree": 3, "disagree": 0}, "mean_difference": -2.43, "mean_absolute_difference_as_percent_of_the_mean_size": 5.0, "mean_absolute_difference_in_changes_between_members_as_percent_of_their_mean_size": 2.6}, "CCSD(T) against ωB97M-V": {"on_each_member's_sign": {"agree": 3, "disagree": 0}, "on_each_pair's_order": {"agree": 3, "disagree": 0}, "mean_difference": 1.57, "mean_absolute_difference_as_percent_of_the_mean_size": 5.7, "mean_absolute_difference_in_changes_between_members_as_percent_of_their_mean_size": 11.8}}}, {"quantity": "the saddle point's enthalpy over the separate reactants at 298 K, in kJ/mol", "methods_and_checks": ["Single points, in Gaussian bases, on PBE0-D3(BJ) structures, with shared vibrational and spin–orbit terms. CCSD(T) is in a triple-zeta basis, with MP2's correction to quadruple zeta. A member may never have been made. The check that follows covers only the members that are marked as within it. A check on 9 measured activation energies (of β-hydride elimination from alkyls of B, Al and Ga, and of the decay of SiH4, Si2H6 and GeH4) missed its marks, as only 5 gave a saddle in PBE0. With ωB97M-V added for such saddles, 9 of the same cases give one, and ωB97M-V is off by a mean of 10 kJ/mol (6.3%), and most on Si2H6, whose saddle lies under its products. Its changes between like molecules are 83% off, and too few are clear for a verdict. Any complex of the two reactants isn't calculated here. Where a Lewis acid meets a base such as NH3 or H2O, the barrier from their complex can be higher by 100 kJ/mol or more."], "members": [{"member": "HF, which leaves F on the centre and gives H–Me", "ωB97M-V": 84.3, "PBE0-D3(BJ)": 80.4, "r²SCAN-D4": 61.6, "ωB97M(2)": 89.4, "CCSD(T)": 96.1}, {"member": "NH3, which leaves NH2 on the centre and gives H–Me", "ωB97M-V": 163.8, "PBE0-D3(BJ)": 151.9, "r²SCAN-D4": 141.0, "ωB97M(2)": 167.6, "CCSD(T)": 168.1}, {"member": "H2O, which leaves OH on the centre and gives H–Me", "ωB97M-V": 129.8, "PBE0-D3(BJ)": 122.4, "r²SCAN-D4": 105.6, "ωB97M(2)": 133.6, "CCSD(T)": 137.0}], "agreement": {"margin": 4.0, "all methods": {"on_each_member's_sign": {"agree": 3, "disagree": 0}, "on_each_pair's_order": {"agree": 3, "disagree": 0}}, "PBE0-D3(BJ) against ωB97M-V": {"on_each_member's_sign": {"agree": 3, "disagree": 0}, "on_each_pair's_order": {"agree": 3, "disagree": 0}, "mean_difference": -7.73, "mean_absolute_difference_as_percent_of_the_mean_size": 6.1, "mean_absolute_difference_in_changes_between_members_as_percent_of_their_mean_size": 10.1}, "r²SCAN-D4 against ωB97M-V": {"on_each_member's_sign": {"agree": 3, "disagree": 0}, "on_each_pair's_order": {"agree": 3, "disagree": 0}, "mean_difference": -23.2, "mean_absolute_difference_as_percent_of_the_mean_size": 18.4, "mean_absolute_difference_in_changes_between_members_as_percent_of_their_mean_size": 1.9}, "ωB97M(2) against ωB97M-V": {"on_each_member's_sign": {"agree": 3, "disagree": 0}, "on_each_pair's_order": {"agree": 3, "disagree": 0}, "mean_difference": 4.23, "mean_absolute_difference_as_percent_of_the_mean_size": 3.4, "mean_absolute_difference_in_changes_between_members_as_percent_of_their_mean_size": 1.6}, "CCSD(T) against ωB97M-V": {"on_each_member's_sign": {"agree": 3, "disagree": 0}, "on_each_pair's_order": {"agree": 3, "disagree": 0}, "mean_difference": 7.77, "mean_absolute_difference_as_percent_of_the_mean_size": 6.2, "mean_absolute_difference_in_changes_between_members_as_percent_of_their_mean_size": 9.4}}}]}